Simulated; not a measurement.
{"step": "H2O* + O* → 2 OH*", "face": "Ru(0001)", "about": "Part of a network of reactions for the thermal atomic layer deposition of Ru on itself. The slab was cut from the crystal at rev-vdW-DF2's lattice (a = 2.711, c = 4.276 Å), and is 6.4 Å thick, with its lowest 50% of atoms held. In rev-vdW-DF2's tests of this slab with Cl, CO and an adatom, a finer k-mesh than the energies' moved an energy of adsorption by up to 0.01 eV (0.5%), a wider cell (where the site was the same) by 0.01 eV (0.6%), and more held layers by 0.07 eV (3.3%), where the percentages are of those energies' mean size.", "method": "Plane-wave PAW DFT in our DFT code. rev-vdW-DF2 made the structures and vibrations, from starts that learned potentials proposed, and r²SCAN+rVV10, optB88-vdW and RPBE are single points on those structures. optB88-vdW is close kin to rev-vdW-DF2, so their agreement shows little, and RPBE has no dispersion, so it binds large fragments too weakly. A star marks what is adsorbed. Each fragment is alone in its cell on a clean face, where a film that grows is crowded and rough. Energies are electronic, with no zero-point energy unless they say so. The slab is Ru64, with its lowest 32 atoms held, in a cell of 1.02 nm² by 22.5 Å, with a dipole correction. Its k-mesh is 2×2 shifted for structures and 3×3 shifted for energies, which are extrapolated from a Gaussian smearing of 0.2 eV. Each energy had a search for lower electronic states. rev-vdW-DF2's also tested for a magnet, and the other methods have spin only where it found one. Wavenumbers are with the slab held still, so by the reduced mass the stretch of a bond to one of its atoms is too low, by up to about half where that atom is much the lighter. Reactants and products are each at their lowest found, and apart, from runs that aren't among those timed here. Atoms count as bonded within 1.22 times the sum of their covalent radii plus 0.1 Å, and hollows of different stacking aren't told apart.", "search": "The learned potential PET-MAD began 18 scans and 40 guesses with the bonds half made, and refined the lowest, which it also tried at 24 other places. Another learned potential climbed from 32 copies of the lowest tops. DFT tried 2 of the lowest paths, and a lower one may exist. Moves between sites and conformers are taken to be faster than the step. One calculator jumped between all these structures, which is the likely cause of any warning on its trajectory's energy.", "known_errors": ["Against 15 barriers of small molecules on Ru, Rh, Ir and NiAl, derived from measurements (three are those of functionals that match molecular beams, one of them RPBE), the mean absolute error was 0.41 eV (46% of the mean size) in rev-vdW-DF2, 0.50 (55%) in r²SCAN+rVV10, 0.35 (39%) in optB88-vdW and 0.16 (18%) in RPBE. On average rev-vdW-DF2 put the 7 from the gas 0.56 eV (77%) too low, the 5 splittings on the surface 0.29 eV (31%) too low and the 3 recombinations 0.28 eV (22%) too high. In rev-vdW-DF2, 29 differences between them of over 0.2 eV (0.87 on average) were 58% off, and 86% had the right sign. So rev-vdW-DF2 missed our pass mark (0.2 eV and 25%, with differences under 50% off and 85% right in sign). RPBE met it. Trends between faces are barely tested. No measured case had a halogen, a precursor or a large ligand, or was on Mo or a silicide.", "A random 162 steps were searched again on PET-MAD alone, about three times as hard and from another seed. In rev-vdW-DF2 its top was over 0.1 eV lower (about 14% of a typical barrier) in 24, and that much higher in 11. Only 10 of the lower ones were converged saddles that lead to the products, and those were at most 0.5 eV lower.", "As a test of the program alone, VASP made r²SCAN+rVV10 single points on the same structures for 1099 steps of smaller fragments without spin. Its barriers differed from our DFT code's by a mean 0.004 eV (0.6% of their mean size), and by at most 0.03."], "outcome": "The top is a saddle that was converged on DFT's forces, with a negative curvature along its mode. DFT relaxations from its two sides gave the structures before and after it. Those could stop at 0.05 eV/Å, so either may be a shelf and no true minimum.", "top_above_the_reactants_eV": {"rev-vdW-DF2": 0.53, "r²SCAN+rVV10": 0.61, "optB88-vdW": 0.54, "RPBE": 0.57, "range": "0.08 eV, 14% of their mean size (0.08 eV without RPBE)"}, "reaction_energy_eV": {"rev-vdW-DF2": 0.2, "r²SCAN+rVV10": 0.18, "optB88-vdW": 0.21, "RPBE": 0.39, "range": "0.21 eV, 86% of their mean size (0.03 eV without RPBE)", "signs": "agree"}, "rates": {"about": "By transition-state theory, at kT/h over the highest in free energy of the top and the two sides, with no tunnelling, diffusion or count of equivalent paths. Where two fragments meet, a constant is per site, and is to be multiplied by both coverages. The adsorbate's atoms vibrate harmonically on a rigid slab, with imaginary modes and those under 50 cm⁻¹ raised to that, which understates the entropy of what is loosely bound.", "°C": [200, 300, 400], "forward": {"rev-vdW-DF2_zero_point_change_to_the_top_eV": -0.11, "rev-vdW-DF2_prefactor_over_the_top_at_300_°C_per_s": "5.9e+11", "log10_rate_constant_per_s": {"rev-vdW-DF2": [7.3, 8.0, 8.6], "r²SCAN+rVV10": [6.5, 7.4, 8.0], "optB88-vdW": [7.3, 8.0, 8.6], "RPBE": [6.9, 7.7, 8.3], "range": [0.8, 0.6, 0.6], "range_without_RPBE": [0.8, 0.6, 0.6]}}, "backward": {"rev-vdW-DF2_zero_point_change_to_the_top_eV": -0.07, "rev-vdW-DF2_prefactor_over_the_top_at_300_°C_per_s": "4.1e+12", "log10_rate_constant_per_s": {"rev-vdW-DF2": [9.9, 10.3, 10.6], "r²SCAN+rVV10": [8.9, 9.5, 10.0], "optB88-vdW": [9.9, 10.4, 10.7], "RPBE": [11.5, 11.7, 11.8], "range": [2.6, 2.2, 1.8], "range_without_RPBE": [1.0, 0.9, 0.7]}}}, "in_rev-vdW-DF2": {"apart": {"H2O*": "O to 1 Ru", "O*": "O to 3 Ru", "OH*": "O to 3 Ru"}, "along_the_path": {"before": {"eV_against_the_top_on_the_structures_mesh": -0.36, "parting_O1–H3_Å": 0.99, "forming_H3–O4_Å": 1.94, "bonded": "O to 1 Ru; O to 3 Ru"}, "top": {"eV_against_the_top_on_the_structures_mesh": 0.0, "parting_O1–H3_Å": 1.3, "forming_H3–O4_Å": 1.16, "bonded": "O to 1 Ru; O to 2 Ru"}, "after": {"eV_against_the_top_on_the_structures_mesh": -0.05, "parting_O1–H3_Å": 1.65, "forming_H3–O4_Å": 1.02, "bonded": "O to 1 Ru; O to 2 Ru"}}, "at_the_top": {"bonds_to_the_slab_Å": {"O1–Ru(s)": [2.09], "O4–Ru(s)": [2.07, 2.07]}, "own_bonds_Å": {"O1–H2": 0.97, "H3–O4": 1.16}, "bader_charge_e": -0.92, "bader_charges_e": {"O1": -1.08, "H2": 0.55, "H3": 0.6, "O4": -0.99}, "work_function_eV": {"clean": 5.3, "with_it": 5.18}, "d_band_centre_of_the_bonded_atoms_when_clean_eV": -1.46, "largest_move_of_a_slab_atom_Å": 0.06, "wavenumbers_cm-1": "786i 121 144 275 416 459 519 653 746 1242 1443 3649", "structure_Å": "O1 0.00 0.00 2.09; H2 0.73 0.42 2.58; H3 -1.08 0.72 2.04; O4 -1.99 1.27 1.58; Ru(s) 0.36 -0.09 0.04; Ru(s) -1.07 2.28 0.03; Ru(s) -2.40 -0.03 0.02"}}, "run_times": ["a search for a fragment's poses with the learned potential PET-MAD (67 atoms): 61 s on 16 vCPUs (AMD EPYC).", "a search for a step's saddles with the learned potential PET-MAD (68 atoms): 681 s on 16 vCPUs (AMD EPYC).", "rev-vdW-DF2 search for a saddle and its ends in our DFT code, with the learned potential PET-MAD choosing the steps, 2 runs (68 atoms): 180 to 193 s each on 16 vCPUs (AMD EPYC).", "rev-vdW-DF2 relaxation of a slab in our DFT code (64 atoms): 29 s on 16 vCPUs (AMD EPYC).", "rev-vdW-DF2 single point on a slab in our DFT code, with a search for lower electronic states, 3 runs (64 to 68 atoms): 16 to 310 s each on 16 vCPUs (AMD EPYC).", "r²SCAN+rVV10 single point on a slab in our DFT code, with a search for lower electronic states, 2 runs (64 to 68 atoms): 128 to 130 s each on 16 vCPUs (AMD EPYC).", "optB88-vdW single point on a slab in our DFT code, with a search for lower electronic states, 2 runs (64 to 68 atoms): 32 to 37 s each on 16 vCPUs (AMD EPYC).", "RPBE single point on a slab in our DFT code, with a search for lower electronic states, 2 runs (64 to 68 atoms): 24 to 31 s each on 16 vCPUs (AMD EPYC).", "searches for saddles and their ends with a learned potential, and not DFT (68 atoms): 24 s on one shared H100.", "rev-vdW-DF2 force constants of an adsorbate by finite differences in our DFT code (68 atoms): 415 s on 16 vCPUs (Intel Xeon)."]}